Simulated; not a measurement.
{"formula": "Tm2Mn2O7", "space_group": "Fd-3m", "property": "lattice thermal conductivity", "of": {"temperature_K": 600}, "method": {"name": "the phonons' Boltzmann equation with three-phonon, four-phonon and isotope scattering but none by spins, and wave-like tunnelling between branches, on forces from r²SCAN+U", "program": "Our DFT code, phono3py 4.13 and FourPhonon 1.3, with our own scripts for the force constants", "known_error": "In our test of r²SCAN near 300 K on 7 crystals with such strongly damped phonons, it was typically a factor of 1.4 from the measured value, and mostly too low. None of those was a metal or a magnet, or held hydrogen."}, "notes": ["The crystal is taken as perfectly ordered, and any mixing of its elements on one kind of site, as in a solid solution, would usually lower the conductivity, and greatly if their masses differ widely.", "The conductivity is a mean over directions, for the perfect lattice as it is at 0 K, whether or not that survives to this temperature.", "The force constants were fitted to the forces in 32 randomly displaced supercells, with Born charges found by perturbation theory in our DFT code with PBEsol+U, on the crystal as relaxed in that, with a U of 3.9 eV on Mn.", "The forces are those of the ferromagnetic state that was calculated, at 0 K. Heat that the spins carry is left out, and so is their scattering of phonons. That scattering would lower the lattice's part, above all where the spins are disordered. In our test at 300 K, MnF₂, MnO and MnTe, and NiO and Fe₂O₃ with a U, came out at 0.7 to 1.4 times their measured conductivities, but Cr₂O₃ at 3.4 times.", "The strongest bonds set the cubic forces' share, which says little of a loosely held atom.", "The carriers' medians are weighted by the heat that each mode carries, and that of the free path needn't be the product of the other two. These medians follow whichever modes still carry the heat, so more scattering can raise them.", "Branches are counted from the lowest at each wavevector.", "The phonons' mesh has 343 wavevectors, and a listed mode's share of the heat is that of all its equivalent wavevectors together. The modes nearest Γ also stand for the longer waves that the mesh misses, so their shares, and those of the lowest frequencies, depend on the mesh. The four-phonon rates are sampled at random, so the lifetime and share of a mode that is scattered mostly that way can be far off.", "Tunnelling between branches is in the conductivity, and is left out of the shares of the heat and of the medians.", "The 4f levels of Tm, which scatter phonons and hold heat in a real crystal, are left out.", "The heat capacity and the diffusivity too are the vibrations' alone.", "Wavevectors q are in the reciprocal axes of the conventional cell.", "Our tests of these vibrations against measurement had no crystal with a partly filled 4f shell in the core.", "The remaining notes are on the crystal's structure and ground state.", "Tm is calculated as trivalent, with its 4f electrons held in the core, so their moment and levels are left out. Its PAW file is pslibrary's, regenerated with an added f projector that was set by agreement with VASP.", "Tm's empty 4f level may really lie below the conduction band, and narrow the gap.", "In our tests on oxides, the gap in r²SCAN with a U missed measured ones by 0.5 eV on average, and was about as often too wide as too narrow.", "r²SCAN+U can choose the wrong magnetic order, or give one to a crystal that really has none."], "caution": "Some of these results are doubtful; see the notes after them.", "structure": {"origin_choice": 2, "cell": {"a": 9.812}, "sites": [["Tm", "16c", 0, 0, 0], ["Mn", "16d", 0.5, 0.5, 0.5], ["O", "8a", 0.125, 0.125, 0.125], ["O", "48f", 0.4194, 0.125, 0.125]], "relaxed_in": "r²SCAN+U (U = 1.7 eV on Mn)", "starting_structure": "a calculated one from the Materials Project"}, "values": {"conductivity_W_per_m_K": 2.5, "isotopically_pure_conductivity_W_per_m_K": 2.5, "conductivity_in_100_nm_grains_W_per_m_K": 2.0, "frequency_below_which_heat_is_carried_in_100_nm_grains_cm-1": {"50%": 80, "90%": 426}, "percent_of_heat_by_the_lowest_three_branches_in_100_nm_grains": 35, "lattice_thermal_diffusivity_mm2_per_s": 0.7, "isochoric_heat_capacity_MJ_per_m3_K": 3.55, "heat_carriers": {"median_free_path_nm": 13, "median_speed_km_per_s": 3.5, "median_lifetime_ps": 4.6, "percent_of_heat_capacity_that_carries_half_the_heat": 0.28}, "frequency_below_which_heat_is_carried_cm-1": {"50%": 64, "90%": 357}, "percent_of_heat_by_frequency_cm-1": {"0 to 50": 31, "50 to 100": 38, "100 to 150": 3, "150 to 200": 6, "200 to 250": 6, "250 to 300": 3, "300 to 350": 2, "350 to 400": 2, "400 to 450": 1, "450 to 500": 2, "over 500": 5}, "percent_of_heat_by_branch": {"1": 19, "2": 19, "3": 2, "4": 3, "5": 2, "6": 24, "7 to 66": 30}, "modes_that_carry_the_most_heat": [{"branch": 6, "at": "q = (2/7, 0, 0)", "equivalent_wavevectors": 6, "frequency_cm-1": 64, "speed_km_per_s": 5.9, "lifetime_ps": 17, "percent_of_heat": 17.3}, {"branch": 1, "at": "q = (1/7, 1/7, 1/7)", "equivalent_wavevectors": 8, "frequency_cm-1": 33, "speed_km_per_s": 3.6, "lifetime_ps": 20, "percent_of_heat": 11.2}, {"branch": 2, "at": "q = (1/7, 1/7, 1/7)", "equivalent_wavevectors": 8, "frequency_cm-1": 33, "speed_km_per_s": 3.6, "lifetime_ps": 20, "percent_of_heat": 11.2}, {"branch": 1, "at": "q = (2/7, 2/7, 0)", "equivalent_wavevectors": 12, "frequency_cm-1": 50, "speed_km_per_s": 2.8, "lifetime_ps": 12, "percent_of_heat": 4.7}, {"branch": 6, "at": "q = (2/7, 2/7, 0)", "equivalent_wavevectors": 12, "frequency_cm-1": 87, "speed_km_per_s": 4.9, "lifetime_ps": 2.6, "percent_of_heat": 3.0}, {"branch": 6, "at": "q = (3/7, 1/7, 1/7)", "equivalent_wavevectors": 24, "frequency_cm-1": 97, "speed_km_per_s": 4.0, "lifetime_ps": 2.1, "percent_of_heat": 3.0}, {"branch": 2, "at": "q = (3/7, 1/7, 1/7)", "equivalent_wavevectors": 24, "frequency_cm-1": 57, "speed_km_per_s": 2.5, "lifetime_ps": 4.6, "percent_of_heat": 2.7}, {"branch": 2, "at": "q = (2/7, 2/7, 0)", "equivalent_wavevectors": 12, "frequency_cm-1": 51, "speed_km_per_s": 3.1, "lifetime_ps": 4.6, "percent_of_heat": 2.2}], "heat_capacity_weighted_anharmonic_linewidth_percent_of_frequency": 5.5, "cubic_forces_at_classical_thermal_displacements_percent_of_harmonic": 18, "four_phonon_percent_of_heat_carrying_phonons_scattering": 18, "tunnelling_percent_of_conductivity": 30}, "ground_state": {"method": "r²SCAN+U", "program": "our DFT code", "energy_above_hull_meV_per_atom": 0, "magnetic_order_without_4f_moments": "ferromagnetic"}, "notes_on_the_results": {"notes": ["The conductivity would be 33% higher without four-phonon scattering, and unchanged in the relaxation-time approximation.", "Our own correction for the longest sound waves, which phono3py's mesh samples poorly, gives 14% of the conductivity.", "The grains' walls are taken to scatter every phonon. The conductivity in grains includes 0.74 W/(m K) of tunnelling, which was calculated again with the walls' scattering added to the modes' widths.", "Tunnelling isn't calculated again for the mean values without four-phonon scattering and with one isotope of each element, but is held at 0.74 W/(m K).", "By the fitted force constants, the lowest optical mode at Γ is 54 cm⁻¹, with 100% of its kinetic energy on Tm; and the lowest mode of the waves that double the cell, at L, is 55 cm⁻¹, moving the atoms mostly across the wavevector, with 100% of its kinetic energy on Tm. A mode can be low because its atoms are heavy, so these shares needn't show which atom is held most loosely.", "At 600 K its phonons are strongly damped. Heat then also shifts their frequencies, which is left out, and can change the value by a third or more.", "A separate calculation of its harmonic spectrum, by frozen waves, found no imaginary mode at its own wavevectors."]}, "run_times": {"this_property": ["Drawing of randomly displaced supercells: 1 s on 4 vCPUs (AMD EPYC).", "Our DFT code, r²SCAN+U single point, 36 runs (spin-polarised): from 23 s (66 atoms, 9 k-points) to 1.9 min (110 atoms, 16 k-points) on 16 vCPUs, summing to 35 min.", "Our DFT code, PBEsol+U single point, 2 runs (22 atoms, spin-polarised): 19 s (4×4×4 k-mesh) and 26 s (6×6×6 k-mesh) on 4 vCPUs (AMD EPYC).", "Our DFT code, PBEsol+U relaxation (22 atoms, 4×4×4 k-mesh, spin-polarised, 5 steps): 41 s on 4 vCPUs (AMD EPYC).", "Our DFT code, PBEsol+U single point with band energies (22 atoms, 6×6×6 k-mesh, bands at 20 k-points, spin-polarised): 14 s on 16 vCPUs (AMD EPYC).", "Our DFT code, PBEsol+U single point with band energies (22 atoms, 6×6×6 k-mesh, bands at 5 k-points, spin-polarised): 28 s on 4 vCPUs (AMD EPYC).", "Our DFT code, PBEsol+U DFPT permittivity and Born charges with their ground state (22 atoms, 5×5×5 k-mesh, 6×6×6 k-mesh for the field's response in a reduced basis, spin-polarised): 3.0 min on 16 vCPUs (AMD EPYC).", "phono3py and FourPhonon, phonon Boltzmann transport with three-phonon scattering and randomly sampled four-phonon processes, after a fit of force constants to given forces (22 atoms, 343 three-phonon q-points): 56 s on 16 vCPUs (AMD EPYC).", "Together these used 11 vCPU-hours."]}}